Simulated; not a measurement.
{"formula": "C13H14CuN4O2S", "space_group": "P-1", "property": "effective masses", "method": {"name": "r²SCAN+rVV10 without spin–orbit coupling or phonons, as the bare bands' conductivity masses, averaged over each edge's carriers at 300 K", "program": "The DFT code and BoltzTraP2 26.3.1"}, "notes": ["A carrier's mass is the harmonic mean over directions.", "The distance to the next band is the least at one k-point, among the states within 0.1 eV of the edge.", "The moments are held in their order, which a real crystal may have lost at 300 K. Another order, even of nearly the same energy, can halve or double a heavy mass.", "Values are capped at 50 mₑ. A heavier mass is only rough, and the interpolation's noise can make it far too light.", "Coordinates of k are in the reciprocal axes of the conventional cell.", "The remaining notes are on the crystal's structure and ground state.", "r²SCAN binds monovalent Cu in oxides too weakly against divalent Cu and the metal, by about 0.1 eV for each Cu atom in our test against measurement. So it makes Cu₂O unstable against CuO and Cu, though the real one is stable.", "Without a U, the gap in r²SCAN+rVV10 of a compound with moments on an open d shell can be several times too narrow.", "r²SCAN+rVV10 can choose the wrong magnetic order, or give one to a crystal that really has none."], "caution": "Some of these results are doubtful; see the notes after them.", "values": {"electron_mass_mₑ": "over 50", "electron_masses_by_direction_mₑ": {"at 6° from a": "over 50", "at 12° from [11−1]": "over 50", "at 17° from [011]": "over 50"}, "electron_density_of_states_mass_mₑ": 18, "effective_density_of_conduction_states_at_300_K_per_cm3": 2e+21, "conduction_bottom_at": "Γ", "distance_to_the_next_conduction_band_of_its_spin_eV": 0.22, "hole_mass_mₑ": 3.5, "hole_masses_by_direction_mₑ": {"at 19° from c": 1.6, "at 22° from b": 4.5, "normal to the bc plane": "over 50"}, "hole_density_of_states_mass_mₑ": 4.7, "effective_density_of_valence_states_at_300_K_per_cm3": 2.5e+20, "valence_top_at": "zone-boundary point k = (0, 0.5, −0.5)", "distance_to_the_next_valence_band_of_its_spin_eV": 0.05}, "structure": {"cell": {"a": 7.841, "b": 9.367, "c": 9.897, "alpha": 92.58, "beta": 90.09, "gamma": 111.46}, "sites": [["Cu", "2i", 0.1269, 0.4648, 0.301], ["C", "2i", 0.0103, 0.6252, 0.1173], ["C", "2i", 0.0313, 0.2053, 0.0444], ["C", "2i", 0.0611, 0.9494, 0.3208], ["C", "2i", 0.0711, 0.2523, 0.5194], ["C", "2i", 0.11, 0.3209, 0.952], ["C", "2i", 0.1567, 0.8507, 0.9399], ["C", "2i", 0.2045, 0.6799, 0.1011], ["C", "2i", 0.2244, 0.5399, 0.7546], ["C", "2i", 0.251, 0.6462, 0.6472], ["C", "2i", 0.2752, 0.7954, 0.0103], ["C", "2i", 0.2967, 0.3863, 0.9169], ["C", "2i", 0.3545, 0.494, 0.8197], ["C", "2i", 0.4757, 0.0499, 0.6743], ["O", "2i", 0.2982, 0.619, 0.1754], ["O", "2i", 0.4004, 0.152, 0.7384], ["N", "2i", 0.05, 0.4787, 0.7893], ["N", "2i", 0.0911, 0.1629, 0.6136], ["N", "2i", 0.0982, 0.7518, 0.5068], ["N", "2i", 0.1016, 0.6634, 0.6076], ["H", "2i", 0.0104, 1.0315, 0.2777], ["H", "2i", 0.1177, 0.1578, 0.0977], ["H", "2i", 0.1176, 0.897, 0.2405], ["H", "2i", 0.1701, 0.0098, 0.3943], ["H", "2i", 0.2206, 0.1745, 0.6455], ["H", "2i", 0.2178, 0.9431, 0.8721], ["H", "2i", 0.3825, 0.7034, 0.6012], ["H", "2i", 0.3715, 0.9714, 0.6051], ["H", "2i", 0.3964, 0.3493, 0.9656], ["H", "2i", 0.422, 0.8445, 0.9948], ["H", "2i", 0.4022, 0.8876, 0.3824], ["H", "2i", 0.4973, 0.5408, 0.7919], ["H", "2i", 0.4868, 0.0175, 0.2511], ["H", "2i", 0.4957, 0.7559, 0.2282], ["S", "2i", 0.2719, 0.3667, 0.439]], "relaxed_in": "r²SCAN+rVV10", "starting_structure": "a measured one from the Crystallography Open Database"}, "ground_state": {"method": "r²SCAN+rVV10", "program": "dft", "energy_above_hull_meV_per_atom": 237, "magnetic_order": "antiferromagnetic", "kind_of_order_is_decided_in_this_method": false}, "notes_on_the_results": {"notes": ["The conduction band comes within 0.02 eV of its bottom at the zone-boundary point k = (0, 0.5, −0.5) too.", "Electrons, whose edge lies at Γ: 160 mₑ at 6° from a, 350 at 12° from [11−1] and 3000 at 17° from [011], with a harmonic mean of 320. Their band comes within 0.02 eV of that edge at the zone-boundary point k = (0, 0.5, −0.5), where the gap counts as direct. Their density-of-states mass, with all bands and valleys, is 18.3 mₑ. At the edge's own wavevector, the next band of its spin lies 0.35 eV higher. Among the states within 0.1 eV of the edge, that vertical distance falls to about 0.22 eV.", "Holes, whose edge lies at the zone-boundary point k = (0, 0.5, −0.5): 1.58 mₑ at 19° from c, 4.51 at 22° from b and 100 normal to the bc plane, with a harmonic mean of 3.48. Their density-of-states mass, with all bands and valleys, is 4.67 mₑ. At the edge's own wavevector, the next band of its spin lies 0.24 eV lower. Among the states within 0.1 eV of the edge, that vertical distance falls to about 0.05 eV.", "HSE06 puts the conduction bottom at zone-boundary point k = (0.5, −0.5, 0.5), so the electrons' masses may differ from these.", "The gap of these bands, 1.25 eV, is well under HSE06's, 2.15, but HSE06 can overstate the gaps of such compounds, so either may be the nearer.", "The remaining notes are on the crystal's structure and ground state.", "The magnetic order is undecided, since the lowest states are too close to rank with confidence.", "The gap depends on the order: in r²SCAN+rVV10 and on the same k-points, another state, with a net moment of 1.0 μB per formula unit, has a gap that is 0.07 eV narrower."], "on_the_method": {"known_error": "We have no test on magnets or on crystals of molecules or on bands as narrow as its electrons' and holes', whose masses depend strongly on the functional, and whose real carriers often hop as small polarons."}}, "run_times": {"this_property": ["r²SCAN+rVV10 single point with band energies, 5 runs (70 atoms, 60 k-points, spin-polarised): from 1.8 min (bands at 46 k-points) to 8.2 min (bands at 320 k-points) on 16 vCPUs, summing to 23 min.", "BoltzTraP2, band interpolation and Boltzmann transport (70 atoms, 12 bands, 540 irreducible k-points): 9 s on 4 vCPUs (Intel Xeon).", "Together these used 6.1 vCPU-hours."]}}